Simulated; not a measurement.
{"formula": "FeTiTaO6", "space_group": "P4_2nm", "property": "lattice thermal conductivity", "of": {"temperature_K": 600}, "method": {"name": "the phonons' Boltzmann equation with three-phonon, four-phonon and isotope scattering but none by spins, and wave-like tunnelling between branches, on forces from r²SCAN+U", "program": "The DFT code, phono3py 4.13 and FourPhonon 1.3, with our own scripts for the force constants", "known_error": "In our tests near 300 K, some in PBEsol, crystals that were too anharmonic for this method or had imaginary modes came out at 0.3 to 4 times the measured value."}, "notes": ["The crystal is taken as perfectly ordered, and any mixing of its elements on one kind of site, as in a solid solution, would usually lower the conductivity, and greatly if their masses differ widely.", "Wavevectors q are in the reciprocal axes of the conventional cell.", "The values leave out spin–orbit coupling.", "The remaining notes are on the crystal's structure and ground state.", "In our tests on oxides, the gap in r²SCAN with a U missed measured ones by 0.5 eV on average, and was about as often too wide as too narrow.", "r²SCAN+U can choose the wrong magnetic order, or give one to a crystal that really has none."], "caution": "Some of these results are doubtful; see the notes after them.", "structure": {"cell": {"a": 4.654, "c": 9.057}, "sites": [["Fe", "2a", 0, 0, 0], ["Ti", "2a", 0, 0, 0.3319], ["Ta", "2a", 0, 0, 0.6661], ["O", "4c", 0.1928, 0.1928, 0.4977], ["O", "4c", 0.1971, 0.1971, 0.1698], ["O", "4c", 0.2004, 0.2004, 0.8282]], "relaxed_in": "r²SCAN+U (U = 2.5 eV on Fe and 1.4 eV on Ti)", "starting_structure": "a calculated one from the Materials Project"}, "values": {"conductivity_W_per_m_K": null}, "ground_state": {"method": "r²SCAN+U", "program": "dft", "energy_above_hull_meV_per_atom": 14, "magnetic_order": "antiferromagnetic"}, "notes_on_the_results": {"notes": ["The conductivity isn't settled, since at 600 K the calculated widths of its phonons are on average 9.3% of their frequencies, and we trust this perturbation theory only up to 8%. The fitted force constants give no imaginary phonon.", "The solution itself came to 2.83 W/(m K), as a mean over directions. That and the figures below may be far off, and count as no values. In our tests, crystals that were too anharmonic mostly came out at 0.4 to 0.9 times their measured conductivities, but CuI at 4 times. The force constants were fitted to the forces in 40 randomly displaced supercells, with Born charges found by perturbation theory with PBEsol+U, on the crystal as relaxed in that, with a U of 3.5 eV on Fe.", "By direction, the solution came to 2.67 W/(m K) in the plane of a and b, and 3.15 along c.", "The forces are those of the antiferromagnetic state that was calculated, at 0 K. Its spins then have less symmetry than the crystal, so the fit averages the force constants over their domains, and misses the harmonic forces by 1.2%. Heat that the spins carry is left out, and so is their scattering of phonons. That scattering would lower the lattice's part, above all where the spins are disordered. In our test at 300 K, MnF₂, MnO and MnTe, and NiO and Fe₂O₃ with a U, came out at 0.7 to 1.4 times their measured conductivities, but Cr₂O₃ at 3.4 times.", "The heat capacity is 3.51 MJ/(m³ K). In displacements as large as classical thermal motion's, the cubic forces are 20% of the harmonic ones. The strongest bonds set that figure, which says little of a loosely held atom. Over all the modes, most of which carry little heat, the phonons' widths are on average 9.3% of their frequencies. Four-phonon collisions make 22% of the scattering of those that carry the heat.", "Half of the heat is carried by phonons below 81 cm⁻¹, and nine tenths below 272, in a spectrum that reaches 838. Half is carried by free paths of over 7.3 nm, in modes that hold 0.49% of the heat capacity. Half is carried by phonons that are faster than 3.5 km/s, and half by those that live longer than 1.7 ps. These medians follow whichever modes still carry the heat, so more scattering can raise them.", "By frequency, in steps of 50 cm⁻¹ from zero, the shares of the heat are 27, 34, 16, 5, 5, 4, 2 and 2%, with 4% above 400. By branch, counted from the lowest at each wavevector, the first 6 carry 23, 10, 9, 7, 22 and 3%, and the other 48 together 26%.", "These are the 8 modes with the largest shares of the heat on this mesh of 405 wavevectors, each with its number of equivalent wavevectors, its frequency, speed and lifetime, and their joint share: branch 5 at q = (1/9, 0, 1/5), ×8, 81 cm⁻¹, 7.2 km/s, 3.8 ps, 7.2%; branch 1 at q = (1/9, 0, 0), ×4, 32 cm⁻¹, 3.8 km/s, 21 ps, 7.0%; branch 5 at q = (0, 0, 1/5), ×2, 62 cm⁻¹, 8.2 km/s, 8.9 ps, 6.1%; branch 1 at q = (1/9, 0, 1/5), ×8, 42 cm⁻¹, 3.5 km/s, 10 ps, 4.7%; branch 1 at q = (1/9, 1/9, 0), ×4, 31 cm⁻¹, 2.5 km/s, 30 ps, 3.8%; branch 1 at q = (0, 0, 1/5), ×2, 29 cm⁻¹, 3.6 km/s, 21 ps, 2.8%; branch 2 at q = (0, 0, 1/5), ×2, 29 cm⁻¹, 3.6 km/s, 21 ps, 2.8%; branch 1 at q = (1/9, 1/9, 1/5), ×8, 42 cm⁻¹, 2.7 km/s, 10 ps, 2.5%. The modes nearest Γ also stand for the longer waves that the mesh misses, so their shares, and those of the lowest frequencies, depend on the mesh. The four-phonon rates are sampled at random, so the lifetime and share of a mode that is scattered mostly that way can be far off.", "It would be 21% higher without four-phonon scattering, the same with one isotope of each element, and the same by relaxation times, which treat every collision as resisting the flow. Tunnelling between modes gives 38% of it, or 1.1 W/(m K), which is left out of the shares of the heat above. Our own correction for the longest sound waves, which phono3py's mesh samples poorly, gives 10% of the conductivity. In grains of 100 nm, whose walls scatter every phonon, it is 2.51 W/(m K), or 89% as much. That includes 1.1 W/(m K) of tunnelling, which was calculated again with the walls' scattering added to the modes' widths. Of the heat in those grains, tunnelling aside, half is carried below 89 cm⁻¹ and nine tenths below 301, and the lowest three branches carry 36%. With tunnelling, the conductivity within such a grain is 2.41 W/(m K) along a, 2.41 along b and 2.69 along c. Tunnelling isn't calculated again for the mean values without four-phonon scattering and with one isotope of each element, but is held at 1.1 W/(m K).", "By the fitted force constants, the lowest optical mode at Γ is 52 cm⁻¹, moving the atoms mostly perpendicular to c, with 77% of its kinetic energy on Ta and 20% on Ti; and the lowest mode of the waves that double the cell, at M, is 51 cm⁻¹, moving the atoms mostly perpendicular to c, with 78% of its kinetic energy on Ta and 19% on Ti. A mode can be low because its atoms are heavy, so these shares needn't show which atom is held most loosely.", "At 600 K its phonons are strongly damped. Heat then also shifts their frequencies, which is left out, and can change the value by a third or more.", "A separate calculation of its harmonic spectrum, by frozen waves, found no imaginary mode at its own wavevectors."]}, "run_times": {"this_property": ["Drawing of randomly displaced supercells: 3 s on 4 vCPUs (Intel Xeon).", "r²SCAN+U single point, 22 runs (spin-polarised): from 24 s (108 atoms, 4 k-points) to 1.7 min (144 atoms, 3 k-points) on 16 vCPUs, summing to 20 min.", "r²SCAN+U single point, 19 runs (spin-polarised): from 45 s (108 atoms, 3 k-points) to 5.0 min (144 atoms, 4 k-points) on 4 vCPUs, summing to 41 min.", "r²SCAN+U single point, 3 runs (spin-polarised): from 3 s (108 atoms, 4 k-points) to 5 s (180 atoms, 4 k-points) on one H100 GPU, summing to 12 s.", "PBEsol+U single point, 2 runs (36 atoms, spin-polarised): 58 s (24 k-points) and 2.8 min (96 k-points) on 4 vCPUs (Intel Xeon).", "PBEsol+U relaxation (36 atoms, 24 k-points, spin-polarised, 5 steps): 62 s on 4 vCPUs (Intel Xeon Platinum 8375C).", "PBEsol+U single point with band energies, 3 runs (36 atoms, 96 k-points, spin-polarised): from 68 s (bands at 15 k-points) to 5.9 min (bands at 66 k-points) on 4 vCPUs, summing to 8.5 min.", "PBEsol+U DFPT permittivity and Born charges with their ground state (36 atoms, 54 k-points, 128-point k-mesh for the field's response in a reduced basis, spin-polarised): 4.0 min on one H100 GPU.", "phono3py and FourPhonon, phonon Boltzmann transport with three-phonon scattering and randomly sampled four-phonon processes, after a fit of force constants to given forces (18 atoms, 405 three-phonon q-points): 4.3 min on 16 vCPUs (AMD EPYC).", "Together these used 10 vCPU-hours and 4.2 min of an H100."]}}